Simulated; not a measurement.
{"formula": "ScPdSb", "space_group": "F-43m", "property": "point defect", "of": {"defect": "Sn on Sb's site"}, "method": {"name": "HSE06 supercell at one k-point, with the atoms held where r²SCAN left them after a search in PBEsol, and corrected for its size", "program": "VASP 6.6.1, with our DFT code for the band gap and the permittivities, and pydefect 0.10.1 for the correction", "known_error": "Only two deep acceptors' levels were checked, which were 0.06 and 0.13 eV deeper than measured."}, "notes": ["Charges from +1 to −1 were calculated, in a supercell of 48 atoms whose images lie 11.0 Å apart. There, at one mean-value k-point, away from Γ, VASP relaxed eight defect structures with PBEsol, and then, with r²SCAN, the best at each charge that the defect held. A relaxation stops, often at its first step in the second functional, once it is predicted to gain under 4 meV more in the first or 8 meV in the second, and that gain is counted. One that runs out of steps may have up to 50 meV left. The size correction (after Kumagai and Oba) uses a static permittivity of 19.4.", "This method can miss carriers that trap themselves on low-spin Co in its oxides, so it may miss one on Pd here, and a shallow level may in truth be deep.", "Only the nearest neighbours are listed, so longer bonds may be left out.", "A shallow level's depth isn't the hybrid's own, since the model takes its mass and permittivity from the study in r²SCAN."], "caution": "Some of these results are doubtful; see the notes after them.", "structure": {"cell": {"a": 6.342}, "sites": [["Sc", "4a", 0, 0, 0], ["Pd", "4c", 0.25, 0.25, 0.25], ["Sb", "4b", 0.5, 0.5, 0.5]], "relaxed_in": "r²SCAN", "starting_structure": "a calculated one from the Materials Project"}, "values": {"host_band_gap_eV": 0.47, "stable_charges": [0, -1], "transition_levels": [{"charges": "0/-1", "above_valence_band_eV": 0.02, "below_conduction_band_eV": 0.45, "kind": "shallow acceptor"}]}, "ground_state": {"method": "r²SCAN", "program": "our DFT code", "energy_above_hull_meV_per_atom": 0, "magnetic_order": "none"}, "notes_on_the_results": {"notes": ["VASP then ran HSE06 on two of the defect's structures and on the perfect cell, with the atoms held. Those are the states that were stable in r²SCAN or might become so, and the hybrid hasn't tested any other charge. The valence-band top is the perfect cell's highest level, moved by r²SCAN's step from its k-point to the true top, and the gap of 0.5 eV is HSE06's by our DFT code. These values leave out spin–orbit coupling, which narrows the ground state's gap by 0.06 eV.", "As the Fermi level rises through the gap, the defect's charge goes from 0 to −1. (0/−1) is shallow: no deeper state of its hole was found, and a hydrogen-like model with a calculated band mass of 0.56 free-electron masses binds it by roughly 0.02 eV. No positive state was found to be stable in the gap.", "Counting from the valence-band top, the study from r²SCAN's energies, in the same gap, has (0/−1) shallow, about 0.02 eV from the valence-band top by a hydrogen-like model.", "At a charge of −1, it has 4 Pd at 2.76 Å and 6 Sc at 3.14 Å, where Sb had 4 Pd at 2.75 Å and 6 Sc at 3.17 Å.", "In HSE06 some of the charge is in a band at a charge of 0, so that state is left out.", "These further numbers aren't settled. A state at a charge of 0 isn't counted, since some of the charge is in a band. If it is counted, then by HSE06's own states, at 0 and −1, (0/−1) lies 0.23 eV inside the valence band. The energy of so spread a hole depends on the cell. At its one k-point, the perfect crystal's highest filled level lies 0.51 eV below the valence-band top, and the hole gains up to 0.13 eV by exchange with itself.", "The remaining notes are on the crystal's structure and ground state.", "Without spin–orbit coupling, a narrow gap in r²SCAN of a compound of Sb, Te, Hg or Tl can be too wide as well as too narrow."]}, "run_times": {"this_property": ["Our DFT code, r²SCAN single point (3 atoms, 5×5×5 k-mesh): 5 s on 4 vCPUs (AMD EPYC).", "Our DFT code, HSE06 single point with band energies (3 atoms, 6×6×6 k-mesh, bands at 1 k-point): 17 s on 16 vCPUs (AMD EPYC).", "Our DFT code, r²SCAN single point with band energies (3 atoms, 7×7×7 k-mesh, bands at 4 k-points): 6 s on 4 vCPUs (AMD EPYC).", "Our DFT code, r²SCAN DFPT Γ-point phonons, permittivity and Born charges with their ground state (3 atoms, 7×7×7 k-mesh, further k-points of its own for the field's response): 25 s on 4 vCPUs (AMD EPYC).", "pydefect, finite-size charge corrections, 8 runs: 2 to 3 s each on 4 vCPUs, summing to 19 s.", "Its runs, timed or not, include those on the perfect crystal, and the semilocal search for the defect's structures."]}}